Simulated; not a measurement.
{"material": "amorphous Ge₂₃S₄₄.₇Te₃₂.₃", "family": "chalcogenide glasses", "design": {"Ge": 23, "As": 0, "Sb": 0, "Si": 0, "Ga": 0, "chalcogens": {"S": 58, "Te": 42}}, "nominal_atomic_percent": {"Ge": 23, "S": 44.66, "Te": 32.34}, "method": "A learned potential (a NEP fitted to r²SCAN-D3) cooled 16 melts of about 400 atoms from 1400 K at 0.5 K/ps in LAMMPS. The melts were cooled under 0.1 GPa, which was then released. The densities and neighbours are the potential's, at 300 K, over the 16 that stayed amorphous. The mean coordination counts an atom's neighbours, which lie within 1.18 times the sum of the covalent radii. The neighbours are counted in the same way. The rest are means over small cells, which the potential quenched faster. r²SCAN-D3 in the DFT code relaxed the atoms without spin, in a cell whose volume the potential had set, and HSE06 was run on the result. A gap lies between a cell's highest filled and lowest empty levels at Γ. The gap without tail states leaves about four orbitals per hundred atoms out of each band. The formation energy is from the elements' crystals, with no correction. The quench is many orders of magnitude faster than any real melt's, and the glass has no hydrogen or pores, so a deposited film may be denser or lighter. This composition may crystallise or unmix when it is really melted. In tests r²SCAN-D3 lowered the potential's resting cells by 20 to 75 meV/atom, so the potential's structures are approximate.", "check_against_measurements": {"summary": "This method's density was compared with 44 bulk chalcogenide glasses. It was 5% low on average and 12% low at worst, and a change between any two was off by 4.4% (root mean square). Between like glasses of one series it did no better than keeping the volume of an atom constant. The error follows the composition, for a reason that is unchecked. Ge–As–Se glasses with at most 25% Ge and at least 60% Se were 6 to 10% too light and GeS₂ 12%, while selenides with 33 to 40% Ge were within 2%, glasses with Ga within about 3%, and tellurides 0 to 5% too light. The number density is the same quantity over the known mean mass, so it has the same errors. No deposited film was compared, and nor was any gap, formation energy or coordination number.", "properties": {"density": {"bar": "met", "least_change_taken_as_resolved": "13%"}, "number density": {"bar": "met", "least_change_taken_as_resolved": "13%"}}}, "density_g_per_cm3": {"mean": 3.775, "standard_error": 0.008}, "atoms_per_nm3": {"mean": 31.443, "standard_error": 0.069}, "mean_coordination": {"mean": 2.518, "standard_error": 0.003}, "formation_energy_ev_per_atom": {"mean": -0.134, "standard_error": 0.004}, "r2scan_gap_ev": {"mean": 0.734, "standard_error": 0.044}, "r2scan_gap_without_tail_states_ev": {"mean": 1.438, "standard_error": 0.028}, "hse06_gap_ev": {"mean": 1.104, "standard_error": 0.059}, "hse06_gap_without_tail_states_ev": {"mean": 1.907, "standard_error": 0.038}, "each_glass_density_g_per_cm3": [3.776, 3.723, 3.736, 3.748, 3.782, 3.778, 3.773, 3.866, 3.79, 3.778, 3.775, 3.772, 3.782, 3.776, 3.806, 3.733], "neighbours": {"Ge": {"Ge": {"number": 0.035, "distance_angstrom": 2.743}, "S": {"number": 3.602, "distance_angstrom": 2.246}, "Te": {"number": 0.379, "distance_angstrom": 2.63}}, "S": {"Ge": {"number": 1.855, "distance_angstrom": 2.246}, "S": {"number": 0.02, "distance_angstrom": 2.086}, "Te": {"number": 0.127, "distance_angstrom": 2.457}}, "Te": {"Ge": {"number": 0.27, "distance_angstrom": 2.63}, "S": {"number": 0.175, "distance_angstrom": 2.457}, "Te": {"number": 1.72, "distance_angstrom": 2.839}}}, "small_cells": {"asked": 6, "relaxed": 6, "with_hse06": 6, "whose_relaxation_ended_early": 0, "with_crystalline_order": 0}, "run_times": ["a learned potential's quench at 0.5 K/ps in LAMMPS, 4 melts to a run, 4 runs (399 to 401 atoms): 4,483 to 4,717 s each on 4 vCPUs (Intel Xeon).", "a learned potential's quench of 6 small cells in LAMMPS (80 atoms): 160 s on 4 vCPUs (Intel Xeon).", "r²SCAN-D3 relaxation, 6 runs (80 to 81 atoms): 88 to 497 s each on 16 vCPUs (AMD EPYC, Intel Xeon).", "r²SCAN-D3 single point, 6 runs (80 to 81 atoms): 9 to 41 s each on 16 vCPUs (AMD EPYC, Intel Xeon).", "HSE06 single point, 6 runs (80 to 81 atoms): 25 to 90 s each on 16 vCPUs (AMD EPYC, Intel Xeon)."]}